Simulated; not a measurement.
{"formula": "C8H16CuIN2", "space_group": "C222_1", "property": "orbital make-up of the electronic states", "method": {"name": "r²SCAN+rVV10, with Löwdin's projections of the states", "program": "our DFT code", "known_error": "In our tests on 61 crystals, our DFT code and VASP agreed within 0.05 eV on a centre and 1 point on a share nine times in ten, but another choice of orbitals often changes a share by 10 to 60% of itself, and typically moves a centre by 0.1 eV, or by 0.3 for an early metal's d and 0.7 for a metal's p."}, "notes": ["Our DFT code projects the states on free atoms' orbitals, made orthogonal by Löwdin's method, and our own script averages over energy, so counts and shares are approximate.", "A shell's centre is the mean energy of the middle 80% of its filled states, over all its element's atoms, and its marks are the means around their 10% and 90% points. Its count includes its share of the bonds, so a formally empty shell has one too.", "Energies are from the valence-band top, and states are counted down to −12 eV. A shell may have gaps between its marks, so its centre is a mean and needn't be a level. Weight in a distant band can pull a mark far out, and the centre too.", "The shares of the highest filled and the lowest empty state are means over any states that are degenerate with them. Those within 0.3 eV can differ, since a flatter band nearby can outweigh that state.", "These states are calculated without spin–orbit coupling, which would split I 5p.", "The remaining notes are on the crystal's structure and ground state.", "r²SCAN binds monovalent Cu in halides too weakly against divalent Cu and the metal, by 0.3 to 0.5 eV for each Cu atom in our tests against measurement. So it makes the real CuCl, CuBr and CuI unstable, and halides with less Cu too stable.", "r²SCAN+rVV10 puts Cu's and Ag's filled d levels too high, so such a compound's gap is typically 0.6 to 1.1 eV too narrow, and can close."], "caution": "Some of these results are doubtful; see the notes after them.", "values": {"filled_shells": {"N 2p": {"electrons_per_atom": 3.6, "centre_eV": -6.28, "lower_mark_eV": -9.9, "upper_mark_eV": -2.5}, "H 1s": {"electrons_per_atom": 0.6, "centre_eV": -6.38, "lower_mark_eV": -10.1, "upper_mark_eV": -3.8}, "Cu 3d": {"electrons_per_atom": 9.8, "centre_eV": -1.23, "lower_mark_eV": -3.0, "upper_mark_eV": -0.4}, "C 2p": {"electrons_per_atom": 2.8, "centre_eV": -6.35, "lower_mark_eV": -9.4, "upper_mark_eV": -3.9}, "I 5p": {"electrons_per_atom": 5.5, "centre_eV": -2.71, "lower_mark_eV": -4.1, "upper_mark_eV": -1.3}}, "shares_within_0.3_eV_of_the_valence_band_top_percent": {"Cu 3d": 65, "N 2p": 17, "I 5p": 10, "H 1s": 2, "C 2p": 1, "the rest": 5}, "shares_within_0.3_eV_of_the_conduction_band_bottom_percent": {"H 1s": 32, "C 2p": 11, "I 5p": 3, "N 2p": 2, "Cu 3d": 2, "the rest": 50}, "shares_of_the_highest_filled_state_percent": {"Cu 3d": 59, "N 2p": 17, "I 5p": 15, "H 1s": 2, "C 2p": 1, "the rest": 5}, "shares_of_the_lowest_empty_state_percent": {"H 1s": 35, "C 2p": 11, "N 2p": 3, "I 5p": 2, "Cu 3d": 2, "the rest": 47}}, "structure": {"cell": {"a": 8.867, "b": 12.865, "c": 9.562}, "sites": [["N", "8c", 0.165, 0.0451, 0.1334], ["H", "8c", 0.0854, 0.347, 0.414], ["H", "8c", 0.0976, 0.4714, 0.6239], ["H", "8c", 0.0696, 0.1684, 0.9197], ["H", "8c", 0.0886, 0.1968, 0.1714], ["H", "8c", 0.1544, 0.0278, 0.2372], ["H", "8c", 0.2082, 0.3665, 0.2717], ["H", "8c", 0.2122, 0.3152, 0.6668], ["H", "8c", 0.2008, 0.269, 0.9491], ["Cu", "4a", -0.0069, 0, 0], ["C", "8c", 0.1973, 0.3763, 0.3849], ["C", "8c", 0.1985, 0.4919, 0.4208], ["C", "8c", 0.1821, 0.1856, 0.9626], ["C", "8c", 0.1821, 0.1588, 0.1175], ["I", "4a", 0.7213, 0, 0]], "relaxed_in": "r²SCAN+rVV10", "starting_structure": "a measured one from the Crystallography Open Database"}, "ground_state": {"method": "r²SCAN+rVV10", "program": "our DFT code", "energy_above_hull_meV_per_atom": 111, "magnetic_order": "none"}, "notes_on_the_results": {"notes": ["What a shell has below the lowest energy that is counted, as in the 2s bands of N, O and F, is left out, so its count can be short. That limit may run through a band here, so the marks and centres of H 1s may depend on it.", "The rest of the states lies in shells that aren't named, such as most elements' outer s, or in no orbital, as between the atoms. At the conduction-band bottom it is so large that the named shells are a poor description. Most metals' empty p shells aren't projected on, so their neighbours' counts and shares take in part of that weight."]}, "run_times": {"this_property": ["Our DFT code, r²SCAN+rVV10 single point with density of states (56 atoms, 48 k-points, 384-point k-mesh for the density of states): 1.9 min on 16 vCPUs (AMD EPYC)."]}}